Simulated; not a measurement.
{"material": "amorphous Y₀.₇Mg₀.₃O₁.₃₅ on GaN", "family": "amorphous insulators on GaN and silicon carbide", "design": {"channel": "GaN", "host": "Y", "guest": "Mg", "share": 0.3, "nitrogen": 0}, "what": "one cell of amorphous Y₀.₇Mg₀.₃O₁.₃₅", "formula": "Mg13Y30O58", "method": "Quenched from the melt with the learned potential PET-MAD, which also gave the vibrations, and relaxed with its cell in r²SCAN (our DFT code). The gap with vibrations is from one snapshot, so its difference from the gap at rest is noisy. A gap is at Γ. It passes over one filled level for every 20 anions, and up to as many empty ones that are spread over fewer than ten atoms. The optical permittivity is from r²SCAN in VASP.", "check_against_measurements": {"summary": "Barriers for holes were compared with 18 photoemission values from three groups, mostly of simple oxides on GaN. A change of insulator within one group's values was 0.63 eV off, against 1.03 eV for predicting no change, but among the metal oxides alone it was hardly better than predicting no change. Barriers for electrons failed the same check (1.6 eV off, no better than no change), and oxynitrides, the interface's own dipole and the other properties are unchecked.", "properties": {"barrier for holes": {"bar": "missed, with an error in a change of 0.63 eV, where 0.5 was allowed and predicting no change gives 1.03", "least_change_taken_as_resolved": "0.65 eV"}}, "failed": {"barrier for electrons": "an error in a change of 1.63 eV, against a bar of 0.50 and 1.60 for predicting no change"}}, "known_limit": "Against 12 measured cases on GaN and SiC, ten of this method's conduction edges were within about 0.8 eV, as often high as low. MgO's was about 3 eV too low, and that of an oxide of Al and Ti 1.5 eV too high. So a change in the barrier for electrons between insulators was no better than predicting none.", "caveats": ["By our own rule, a cell is partly crystallised if its cations' strongest Bragg peak is over half a perfect crystal's. Glassy ones have 0.15 to 0.4 of it, and some lie between.", "The hybrid's gaps of these glasses can miss those of real films by about 2 eV either way. Silica's is 9.9 eV against a measured 8.9 (Afanas'ev and Stesmans, 2000), and MgO's barriers on GaN are 2.3 eV for holes and 0.1 for electrons, against a measured 1.2 and 2.8 (Supardan and colleagues, 2019)."], "quench_ps": 13.8, "partly_crystallised": false, "density_g_cm3": 4.466, "optical_permittivity_zz": 3.543, "gap_ev": {"r2scan": 3.629, "hse06": 4.611, "dielectric_dependent_pbe0": 5.624, "dielectric_dependent_pbe0_with_vibrations": 5.499}, "cations": {"Mg": {"anions_around": 4.385, "median_bond_angstrom": 2.02}, "Y": {"anions_around": 6.133, "median_bond_angstrom": 2.27}}, "largest_force_left_ev_angstrom": 0.029, "structure_from_learned_potential": {"lattice_angstrom": [[11.328, 0.0, 0.0], [0.0, 11.328, 0.0], [0.0, 0.0, 11.328]], "sites_fractional": [["O", 0.1636, 0.4208, 0.0289], ["Mg", 0.2696, 0.0645, 0.8575], ["Y", 0.3867, 0.0505, 0.5358], ["Mg", 0.0364, 0.9824, 0.3871], ["O", 0.9385, 0.0513, 0.2634], ["O", 0.8249, 0.3409, 0.5015], ["Y", 0.9608, 0.3207, 0.6424], ["Mg", 0.0715, 0.7365, 0.2245], ["Mg", 0.2691, 0.261, 0.6754], ["Y", 0.9927, 0.607, 0.7716], ["O", 0.1194, 0.961, 0.7992], ["O", 0.9799, 0.5756, 0.1901], ["Y", 0.0719, 0.3048, 0.8969], ["Y", 0.7412, 0.4215, 0.8447], ["O", 0.017, 0.3475, 0.2944], ["O", 0.5474, 0.6164, 0.244], ["O", 0.7278, 0.2483, 0.2349], ["O", 0.3235, 0.4639, 0.4379], ["Y", 0.3547, 0.5767, 0.2897], ["O", 0.9052, 0.0233, 0.0101], ["Y", 0.547, 0.5208, 0.0682], ["Mg", 0.748, 0.4968, 0.5619], ["O", 0.1464, 0.8866, 0.2942], ["O", 0.8403, 0.6035, 0.4461], ["O", 0.6314, 0.7981, 0.4254], ["Y", 0.5134, 0.2559, 0.8147], ["O", 0.3782, 0.1301, 0.723], ["Y", 0.3151, 0.9833, 0.2335], ["O", 0.3606, 0.9062, 0.8237], ["Y", 0.7141, 0.7781, 0.8204], ["O", 0.4263, 0.8991, 0.097], ["O", 0.3664, 0.4169, 0.6945], ["Y", 0.5215, 0.7257, 0.5742], ["O", 0.6471, 0.9886, 0.1864], ["Y", 0.5458, 0.0606, 0.0364], ["O", 0.7384, 0.0878, 0.4342], ["O", 0.042, 0.1437, 0.4682], ["Y", 0.7284, 0.9208, 0.5336], ["O", 0.854, 0.4926, 0.7016], ["Y", 0.5486, 0.8198, 0.2502], ["O", 0.407, 0.1693, 0.9472], ["Y", 0.2258, 0.8178, 0.7176], ["Y", 0.9982, 0.5213, 0.3817], ["O", 0.5482, 0.4281, 0.8954], ["Y", 0.1702, 0.2689, 0.3966], ["O", 0.8696, 0.138, 0.6609], ["Mg", 0.2113, 0.5571, 0.9289], ["O", 0.2033, 0.1618, 0.2294], ["O", 0.6307, 0.1182, 0.7404], ["Mg", 0.4562, 0.537, 0.8017], ["O", 0.753, 0.7548, 0.2267], ["O", 0.4421, 0.1475, 0.1788], ["Y", 0.5854, 0.1376, 0.3108], ["O", 0.9334, 0.9024, 0.5068], ["O", 0.537, 0.2177, 0.4807], ["O", 0.2157, 0.9343, 0.5515], ["O", 0.6027, 0.9276, 0.8958], ["O", 0.4489, 0.9945, 0.3633], ["O", 0.8711, 0.6903, 0.8995], ["Mg", 0.2323, 0.7909, 0.4288], ["O", 0.3939, 0.4336, 0.1593], ["O", 0.8844, 0.2931, 0.8338], ["O", 0.0885, 0.4116, 0.5218], ["O", 0.591, 0.5496, 0.4972], ["O", 0.9671, 0.8041, 0.1031], ["Y", 0.8722, 0.2165, 0.3541], ["Y", 0.8254, 0.6461, 0.0869], ["Y", 0.3171, 0.2672, 0.0929], ["Y", 0.0306, 0.0339, 0.64], ["O", 0.6286, 0.6922, 0.0007], ["Mg", 0.5071, 0.9911, 0.7624], ["Y", 0.993, 0.8634, 0.9177], ["O", 0.6725, 0.2097, 0.9601], ["Mg", 0.9079, 0.7346, 0.5456], ["O", 0.1708, 0.1565, 0.9762], ["Mg", 0.7753, 0.2942, 0.08], ["O", 0.1117, 0.2134, 0.7222], ["O", 0.3232, 0.6999, 0.5863], ["Mg", 0.6888, 0.644, 0.3624], ["Y", 0.458, 0.7823, 0.9411], ["O", 0.5366, 0.6877, 0.7635], ["Y", 0.4757, 0.3903, 0.5283], ["O", 0.7486, 0.4651, 0.0412], ["O", 0.7545, 0.7515, 0.634], ["O", 0.9532, 0.2837, 0.0646], ["O", 0.1332, 0.7111, 0.868], ["O", 0.0637, 0.6781, 0.6117], ["O", 0.376, 0.6046, 0.9439], ["Y", 0.8, 0.1002, 0.8469], ["O", 0.1237, 0.4687, 0.7844], ["O", 0.305, 0.2244, 0.5151], ["O", 0.8585, 0.9199, 0.7902], ["Y", 0.2195, 0.5342, 0.5911], ["Y", 0.0403, 0.1251, 0.1157], ["Mg", 0.03, 0.4198, 0.1385], ["O", 0.5343, 0.9253, 0.6081], ["O", 0.631, 0.3696, 0.6763], ["Y", 0.8276, 0.9283, 0.1724], ["O", 0.369, 0.7695, 0.3196], ["O", 0.1538, 0.6406, 0.3548], ["Y", 0.6994, 0.2084, 0.5852]]}, "structure_after_r2scan": {"lattice_angstrom": [[11.152, -0.3, 0.101], [-0.3, 11.16, -0.093], [0.101, -0.093, 11.695]], "sites_fractional": [["O", 0.1535, 0.4357, 0.0183], ["Mg", 0.2733, 0.0626, 0.8598], ["Y", 0.3912, 0.0532, 0.5355], ["Mg", 0.0382, 0.9848, 0.3893], ["O", 0.9422, 0.0496, 0.2661], ["O", 0.8262, 0.342, 0.5038], ["Y", 0.9611, 0.3218, 0.6452], ["Mg", 0.0665, 0.734, 0.2318], ["Mg", 0.2647, 0.2603, 0.6751], ["Y", 0.9938, 0.6106, 0.7743], ["O", 0.1269, 0.9642, 0.7947], ["O", 0.9695, 0.5736, 0.1973], ["Y", 0.0691, 0.3058, 0.8964], ["Y", 0.7401, 0.4193, 0.8487], ["O", 0.0285, 0.3382, 0.2832], ["O", 0.5451, 0.6105, 0.2451], ["O", 0.7401, 0.2514, 0.2406], ["O", 0.3202, 0.4561, 0.4353], ["Y", 0.3518, 0.5704, 0.2903], ["O", 0.9065, 0.0246, 0.0125], ["Y", 0.5394, 0.5256, 0.0634], ["Mg", 0.7451, 0.4959, 0.566], ["O", 0.1442, 0.8824, 0.3041], ["O", 0.8397, 0.605, 0.4498], ["O", 0.6274, 0.796, 0.4224], ["Y", 0.5114, 0.2496, 0.8196], ["O", 0.373, 0.137, 0.7238], ["Y", 0.3143, 0.9736, 0.2331], ["O", 0.3657, 0.9043, 0.8232], ["Y", 0.7203, 0.7779, 0.8193], ["O", 0.4278, 0.8949, 0.0949], ["O", 0.3578, 0.427, 0.6888], ["Y", 0.5292, 0.7233, 0.5791], ["O", 0.6502, 0.988, 0.1871], ["Y", 0.5525, 0.0577, 0.0394], ["O", 0.7352, 0.0877, 0.4337], ["O", 0.0438, 0.1462, 0.47], ["Y", 0.7341, 0.921, 0.5264], ["O", 0.8485, 0.496, 0.7038], ["Y", 0.5494, 0.8148, 0.2491], ["O", 0.4098, 0.1521, 0.9506], ["Y", 0.228, 0.8209, 0.7103], ["Y", 0.9884, 0.5109, 0.3808], ["O", 0.5434, 0.4278, 0.8949], ["Y", 0.18, 0.274, 0.3955], ["O", 0.8628, 0.1314, 0.6562], ["Mg", 0.2096, 0.5668, 0.9237], ["O", 0.2081, 0.1566, 0.2288], ["O", 0.6307, 0.1224, 0.7459], ["Mg", 0.4547, 0.5336, 0.8021], ["O", 0.7557, 0.7522, 0.228], ["O", 0.4523, 0.1484, 0.1775], ["Y", 0.5888, 0.1368, 0.3108], ["O", 0.9344, 0.9016, 0.5071], ["O", 0.5373, 0.2146, 0.4795], ["O", 0.2175, 0.936, 0.552], ["O", 0.6153, 0.9314, 0.8908], ["O", 0.4429, 0.995, 0.3632], ["O", 0.8726, 0.6929, 0.9019], ["Mg", 0.2332, 0.7897, 0.4282], ["O", 0.3828, 0.4319, 0.1566], ["O", 0.8823, 0.2937, 0.8289], ["O", 0.0833, 0.4105, 0.5154], ["O", 0.5899, 0.5474, 0.4993], ["O", 0.9769, 0.8051, 0.1029], ["Y", 0.8774, 0.2124, 0.3622], ["Y", 0.8267, 0.6472, 0.0868], ["Y", 0.3232, 0.2545, 0.0943], ["Y", 0.0293, 0.0318, 0.643], ["O", 0.628, 0.6997, 0.0046], ["Mg", 0.5142, 0.9845, 0.7608], ["Y", 0.0017, 0.8706, 0.9209], ["O", 0.6742, 0.2118, 0.962], ["Mg", 0.9097, 0.7334, 0.5513], ["O", 0.1691, 0.1614, 0.9791], ["Mg", 0.7717, 0.2988, 0.0852], ["O", 0.104, 0.2136, 0.7224], ["O", 0.3268, 0.7053, 0.5747], ["Mg", 0.6883, 0.6409, 0.364], ["Y", 0.4584, 0.7839, 0.939], ["O", 0.5358, 0.6896, 0.7654], ["Y", 0.4698, 0.3853, 0.531], ["O", 0.7409, 0.4669, 0.0394], ["O", 0.7481, 0.7548, 0.6335], ["O", 0.9479, 0.2899, 0.0577], ["O", 0.1401, 0.7167, 0.8654], ["O", 0.0661, 0.6876, 0.6211], ["O", 0.3789, 0.6011, 0.9444], ["Y", 0.7972, 0.0975, 0.8455], ["O", 0.1157, 0.4681, 0.7746], ["O", 0.305, 0.2263, 0.5189], ["O", 0.8724, 0.9219, 0.7912], ["Y", 0.2169, 0.5358, 0.5867], ["Y", 0.0371, 0.1406, 0.122], ["Mg", 0.0304, 0.4259, 0.136], ["O", 0.5382, 0.9307, 0.6049], ["O", 0.624, 0.3673, 0.677], ["Y", 0.8315, 0.9273, 0.169], ["O", 0.3597, 0.7676, 0.3017], ["O", 0.1463, 0.6345, 0.363], ["Y", 0.6944, 0.2061, 0.5873]]}, "run_times": ["r²SCAN and HSE06 on the channel's crystal in our DFT code (4 atoms): 11 s on 16 vCPUs (Intel Xeon).", "melt, quench and vibrations of the glass with PET-MAD, 6 runs (101 atoms): 1,499 to 1,722 s each on 4 vCPUs (AMD EPYC).", "r²SCAN relaxation of the glass in our DFT code, 6 runs (101 atoms): 136 to 743 s each on 16 vCPUs (AMD EPYC, Intel Xeon).", "levels of the glass in our DFT code, once with HSE06 and twice with dielectric-dependent PBE0, 6 runs (101 atoms): 193 to 607 s each on 16 vCPUs (AMD EPYC, Intel Xeon).", "melt and quench of the insulator on the channel with PET-MAD, 10 runs (285 atoms): 674 to 2,874 s each on 16 vCPUs (AMD EPYC, Intel Xeon).", "r²SCAN relaxation of the stack in our DFT code, 10 runs (375 atoms): 309 to 876 s each on 16 vCPUs (AMD EPYC, Intel Xeon)."]}